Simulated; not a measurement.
{"material": "A free film of polar orthorhombic (Pca2₁) ZrO2 with (001) faces, 6 layers of cations thick, at its crystal's own lattice, with 3 × (H2O taken up) on each face of the cell, with 1 × (H⁺ taken off on the polarisation's positive face and H⁺ added on its negative one) in the cell", "series": ["A free film of polar orthorhombic (Pca2₁) ZrO2 with (001) faces, 6 layers of cations thick, at its crystal's own lattice, with n × (H2O taken up) on each face of the cell, with 1 × (H⁺ taken off on the polarisation's positive face and H⁺ added on its negative one) in the cell. What changes is the number n.", "A free film of polar orthorhombic (Pca2₁) ZrO2 with (001) faces, 6 layers of cations thick, at its crystal's own lattice, with 3 × (H2O taken up) on each face of the cell. What changes is what cancels the polarisation's bound charge.", "A free film of a compound in the phase polar orthorhombic (Pca2₁) with (001) faces, 6 layers of cations thick, at its crystal's own lattice, with 3 × (H2O taken up) on each face of the cell, with 1 × (H⁺ taken off on the polarisation's positive face and H⁺ added on its negative one) in the cell. What changes is the compound."], "method": "Plane-wave PAW DFT in VASP 6.6.1, with static nuclei and a 600 eV cutoff, on a neutral periodic film of Zr12O30H12 with 14 Å of vacuum and a dipole correction. It was cut from the crystal's r²SCAN+rVV10 structure (indexed on a cell of 5.273, 5.062 and 5.085 Å at 90.0°, 90.0° and 90.0°), with a face of 5.062 × 5.273 Å at 90.0°. Energies are on a 2×2 k-mesh that is shifted off Γ. Levels are on a 2×2 one with Γ, which can miss a band's edge, and so are HSE06's energies, as differences from r²SCAN+rVV10's. One-shot HSE06 is HSE06's energy and levels on r²SCAN+rVV10's orbitals, without self-consistency. There is no vibrational energy, substrate or electrode. The learned potential PET-MAD, with an electrostatic term of ours, relaxed 1266 arrangements of a face on 1 cut of the crystal, with the inside held, and then 48 whole films. With its steps, r²SCAN+rVV10 relaxed 3 structures, and this is the lowest that keeps the phase. The others ended +0.00 and +0.02 eV from it. No larger cell was searched, and no other phase unless the film fell into it. Every atom was free, with no symmetry. The other functionals' values are single points on that structure and on its crystal's. By our own marks, a film keeps its phase if at most a twentieth of its middle layers' bonds break, as few are new, and as vectors they lie within 0.35 Å of the crystal's on average. A bond that moves by over 1.2 Å counts as broken.", "known_errors": ["We have no measured energy for this sort of ending.", "The crystals' ionisation energies in HSE06, one-shot or self-consistent, against 9 from photoemission on oxides and GaN: 7% off on average (our mark is 10%), and 3 are too large in size; the changes between them are 71% off (mark 50%), and 24 of 27 go the right way. This missed our marks.", "A search with twice the effort, from another seed, found a lower form, by over 0.02 J/m², in 3 of 34 films with an ending or moved ions that keep their phase. The largest gain was 0.09 J/m², or 8% of their mean surface energy.", "The records give the forms so found, but a film with no such start may have missed as much.", "With hydrogen on the faces, the levels depend on which of several nearly tied arrangements is lowest. In 33 of our first 94 watered films with several forms, those within 0.1 eV of each other differed by over 0.5 eV in the vacuum's step, and by up to 1.9 eV, or 30% of an ionisation energy.", "In PBEsol, Quantum ESPRESSO's energies for each area differ from VASP's by 1.1% on average, in 82 of our bare films.", "On average over the 319 of our bare ZrO2 films that had both, one-shot HSE06 differs from self-consistent HSE06 by 0.2% in the energy for each area, +0.05 eV (+0.6%) in the ionisation energy and +0.12 eV (+2.4%) in the gap."], "doubts": ["Some of these results are doubtful; see the notes after them."], "thickness_at_the_crystal's_density_nm": 1.53, "r²SCAN+rVV10_phase": "Of the 42 bonds that its middle has as cut, it has broken 0, and it has made 0 new. As vectors they lie 0.03 Å from the crystal's. The coordination there is 6.8. So it keeps its phase.", "energies": {"about": "The film's energy over that of its crystal and the gases, for the area of its two faces, so it's their mean. The cell takes up 6 H2O, as free molecules at 0 K.", "surface_energy_J_per_m2": {"r²SCAN+rVV10": -0.571, "r²SCAN": -0.551, "PBEsol": -0.639, "LDA": -1.103, "one-shot HSE06": -0.364, "HSE06": -0.372}, "the_compound's_usual_phase": "monoclinic (P2₁/c)", "the_film's_energy_over_that_phase's_crystal_and_the_gases_meV_per_cation": {"r²SCAN+rVV10": -123.9, "r²SCAN": -103.0, "PBEsol": -125.3, "LDA": -266.2, "one-shot HSE06": -38.8, "HSE06": -40.7}, "its_own_crystal's_part_of_that_meV_per_cation": {"r²SCAN+rVV10": 34.8, "r²SCAN": 50.0, "PBEsol": 52.3, "LDA": 40.1, "one-shot HSE06": 62.4, "HSE06": 62.7}, "coverage": "11.24 × (H2O taken up) per nm²", "energy_of_the_change_from_the_bare_film_eV": {"for": "the whole cell", "r²SCAN+rVV10": -7.641, "r²SCAN": -6.588, "PBEsol": -6.707, "LDA": -9.331, "one-shot HSE06": -5.467, "HSE06": -5.491, "methods_agree_on_the_sign": "yes"}}, "r²SCAN+rVV10_stress": {"about": "The film's stress beyond its crystal's, as the mean of its two faces. It's positive where a face would shrink, and x is along the cell's first axis.", "surface_stress_N_per_m": {"xx": 0.11, "yy": -1.33, "xy": 0.5}}, "r²SCAN+rVV10_polarisation": {"the_crystal's_bound_charge_by_formal_charges": "0.91 e on each face of the cell (55 μC/cm²), positive on the bottom", "opposite_charge_of_the_moved_ions_e": 1, "cations'_mean_shift_against_the_anions_along_x_y_and_the_normal_A": {"in_the_crystal": [0.0, 0.0, -0.289], "in_the_film's_middle": [0.002, 0.0, -0.315]}, "about_that_shift": "The film's is the crystal's, plus the mean change in each middle cation's offset from the centre of the 8 anions that are its nearest in the unstrained crystal.", "that_shift_in_the_middle_along_the_crystal's_as_percent_of_it": 109}, "levels_eV": {"the_top's_vacuum_over_the_bottom's": {"r²SCAN+rVV10": -0.89, "r²SCAN": -0.89, "PBEsol": -0.86, "LDA": -0.89, "HSE06": -1.01}, "about_the_edges": "Against the vacuum beside each face. The film's own edges are its last filled and first empty levels, wherever in the film they lie. The crystal's edges are those of the bulk, placed by the mean potential at the middle layers' cations, so they leave out surface states and confinement.", "the_film's_own_edges": {"r²SCAN+rVV10": {"top": {"ionisation_energy": 5.47, "electron_affinity": 1.05}, "bottom": {"ionisation_energy": 6.37, "electron_affinity": 1.95}, "gap": 4.42}, "one-shot HSE06": {"top": {"ionisation_energy": 6.23, "electron_affinity": 0.58}, "bottom": {"ionisation_energy": 7.13, "electron_affinity": 1.47}, "gap": 5.65}, "HSE06": {"top": {"ionisation_energy": 6.13, "electron_affinity": 0.63}, "bottom": {"ionisation_energy": 7.14, "electron_affinity": 1.64}, "gap": 5.5}}, "the_crystal's_edges": {"r²SCAN+rVV10": {"top": {"ionisation_energy": 5.44, "electron_affinity": 1.06}, "bottom": {"ionisation_energy": 6.34, "electron_affinity": 1.96}, "gap": 4.38}, "one-shot HSE06": {"top": {"ionisation_energy": 6.19, "electron_affinity": 0.58}, "bottom": {"ionisation_energy": 7.09, "electron_affinity": 1.48}, "gap": 5.61}, "HSE06": {"top": {"ionisation_energy": 6.13, "electron_affinity": 0.62}, "bottom": {"ionisation_energy": 7.14, "electron_affinity": 1.64}, "gap": 5.51}}}, "r²SCAN+rVV10_structure": {"about": "Coordinations are Hoppe's effective ones, with their weighted bond lengths. An anion's charge is Bader's, with its hydrogens'. A face's anions are those down to 1.2 Å under its outer layer of cations.", "space_group_within_0.05_A": "P1", "its_cut_leaves_two_like_faces": false, "the_crystal": {"coordination": 6.8, "bond_A": 2.148, "bader_charge_e": 2.68, "anions": ["4 O on 3 cations at 2.12 Å, -1.33 e", "4 O on 4 cations at 2.19 Å, -1.35 e"]}, "layers_of_cations_from_the_top": {"coordination": [6.8, 6.7, 6.8, 6.8, 6.7, 6.7], "bond_A": [2.145, 2.15, 2.149, 2.149, 2.15, 2.146], "bader_charge_e": [2.7, 2.68, 2.68, 2.68, 2.68, 2.69]}, "spacings_between_them_A": [2.521, 2.545, 2.538, 2.529, 2.536], "their_changes_from_the_crystal's_percent": [-0.8, 0.1, -0.2, -0.5, -0.2], "each_face's_anions_and_any_foreign_ones_inside": {"top": ["2 O on 3 cations at 2.12 Å, -1.33 e", "1 OH on 1 cation at 2.17 Å, -0.68 e", "2 OH on 2 cations at 2.18 Å, -0.68 e", "1 OH2 on 0 cations, -0.02 e", "1 OH2 on 1 cation at 2.27 Å, -0.02 e"], "bottom": ["1 O on 2 cations at 2.02 Å, -1.29 e", "3 OH on 2 cations at 2.19 Å, -0.69 e", "1 OH2 on 0 cations, -0.00 e"]}, "cell_A": [[5.062, 0.0, 0.0], [0.0, 5.273, 0.0], [0.0, 0.0, 35.4]], "fractional_positions": {"H": "0.3711 0.4565 0.8019; 0.2478 0.5302 0.7626; 0.5151 0.7790 0.7348; 0.5020 0.3064 0.7346; 0.0054 0.8629 0.7292; 0.8809 0.5168 0.7252; 0.1406 0.1286 0.7220; 0.7928 0.9877 0.2871; 0.2863 0.3980 0.2787; 0.5440 0.7922 0.2520; 0.4569 0.1320 0.2322; 0.3288 0.9933 0.1981", "O": "0.4165 0.5132 0.7770; 0.9653 0.0533 0.7260; 0.0578 0.5849 0.7255; 0.4636 0.2579 0.7087; 0.5363 0.7610 0.7079; 0.9281 0.3583 0.6542; 0.0630 0.8585 0.6527; 0.4531 0.2356 0.6377; 0.5387 0.7367 0.6375; 0.9229 0.1303 0.5822; 0.0688 0.6292 0.5819; 0.4576 0.2663 0.5659; 0.5356 0.7656 0.5658; 0.9221 0.3694 0.5109; 0.0698 0.8687 0.5107; 0.4558 0.2326 0.4939; 0.5363 0.7332 0.4938; 0.9205 0.1268 0.4399; 0.0727 0.6256 0.4393; 0.4562 0.2636 0.4220; 0.5386 0.7624 0.4219; 0.0832 0.8775 0.3698; 0.9194 0.3719 0.3687; 0.4604 0.2323 0.3500; 0.5459 0.7348 0.3497; 0.0801 0.6231 0.3025; 0.9142 0.1190 0.2977; 0.5724 0.7750 0.2793; 0.4268 0.2687 0.2778; 0.4881 0.0009 0.2128", "Zr": "0.2672 0.5324 0.6728; 0.7236 0.0292 0.6720; 0.7315 0.4679 0.6013; 0.2608 0.9673 0.6010; 0.7286 0.0305 0.5293; 0.2642 0.5299 0.5293; 0.7293 0.4677 0.4577; 0.2645 0.9659 0.4575; 0.7331 0.0315 0.3866; 0.2646 0.5294 0.3857; 0.2727 0.9540 0.3149; 0.7308 0.4659 0.3141"}}, "notes_on_the_results": {"doubts": ["Some of its molecules are on no cation, and can turn at little cost, so its levels and the vacuum's step are those of just one of many nearly tied arrangements.", "The bare film leaves this phase, so the energy of the change from it includes that, and is only rough. "]}, "run_times": ["a crystal's r²SCAN+rVV10 relaxation in VASP, with steps from PET-MAD, 2 runs (12 atoms): 274 to 1,361 s each on 16 vCPUs (AMD EPYC).", "a search of the faces with the learned potential PET-MAD, 5 runs (36 to 54 atoms): 276 to 861 s each on 16 vCPUs (AMD EPYC, Intel Xeon).", "a film's r²SCAN+rVV10 relaxation in VASP, with steps from PET-MAD, 15 runs (36 to 54 atoms): 654 to 2,523 s each on 16 vCPUs (AMD EPYC, Intel Xeon).", "relaxations with the learned potential PET-MAD, 2 runs (36 to 54 atoms): 28 to 82 s each on 8 vCPUs (AMD EPYC).", "a film's single points in VASP, in r²SCAN+rVV10, r²SCAN, PBEsol and the LDA, with Bader's charges by critic2, 2 runs (36 to 54 atoms): 558 to 1,130 s each on 16 vCPUs (AMD EPYC).", "a film's one-shot HSE06 single point in VASP, after one in r²SCAN+rVV10, 2 runs (36 to 54 atoms): 393 to 733 s each on 16 vCPUs (AMD EPYC).", "a film's HSE06 single point in VASP, after one in r²SCAN+rVV10, 2 runs (36 to 54 atoms): 1,813 to 4,166 s each on 32 vCPUs (AMD EPYC).", "a crystal's single points in VASP, in r²SCAN+rVV10, r²SCAN, PBEsol and the LDA, with Bader's charges by critic2 (12 atoms): 222 s on 8 vCPUs (AMD EPYC).", "a crystal's one-shot HSE06 single point in VASP, after one in r²SCAN+rVV10, 3 runs (12 atoms): 152 to 197 s each on 8 vCPUs (AMD EPYC).", "a crystal's HSE06 single point in VASP, after one in r²SCAN+rVV10 (12 atoms): 718 s on 16 vCPUs (AMD EPYC).", "a crystal's single points in VASP, in r²SCAN+rVV10, r²SCAN, PBEsol and the LDA, with Bader's charges by critic2, 2 runs (12 atoms): 179 to 240 s each on 16 vCPUs (AMD EPYC).", "a crystal's HSE06 single point in VASP, after one in r²SCAN+rVV10, 2 runs (12 atoms): 1,148 to 1,197 s each on 32 vCPUs (AMD EPYC).", "a molecule's r²SCAN+rVV10 relaxation in VASP, and its single points in the other functionals (3 atoms): 457 s on 16 vCPUs (AMD EPYC)."]}